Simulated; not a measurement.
{"material": "amorphous Si₃₆H₃₅C₂₉ at 2.078 g/cm³", "nominal_atomic_percent": {"C": 29.0, "H": 35.0, "Si": 36.0}, "how_its_cells_were_made": "Learned potentials (NEPs) cooled 6 melts of about 132 atoms (starting temperature 3200 to 3700 K) at 7.1 to 32 K/ps, at the stated density. Of several coolings of each, the amorphous one of lowest energy was annealed by the learned potential PET-MAD. The amorphous ones were 6 from the NEP fitted to PBEsol. VASP, in r²SCAN+rVV10 without spin, then relaxed each glass's atoms at 0 K. Springs hindered gas molecules from forming while it was hot. The density is an input. So fast a quench leaves far more dangling bonds than a real film has, and the composition may really crystallise or unmix.", "cell": "Number 1 of 6. One cell's values scatter about the glass's.", "atoms_in_the_cell": {"C": 38, "H": 46, "Si": 47}, "structure": {"method": "A learned potential's quench, last relaxed in r²SCAN+rVV10 by our DFT code.", "cubic_cell_side_angstrom": 11.336, "positions_angstrom": {"C": [[1.01, 9.55, 7.61], [2.09, 2.63, 7.4], [11.27, 3.91, 9.46], [1.12, 8.52, 5.14], [10.5, 5.97, 4.67], [1.25, 9.88, 1.85], [2.09, 5.43, 8.69], [2.27, 11.04, 10.48], [8.07, 10.21, 3.48], [1.86, 4.97, 0.22], [4.18, 3.51, 1.77], [10.92, 6.63, 7.35], [4.33, 0.96, 6.12], [10.86, 0.78, 2.78], [2.27, 7.14, 2.75], [1.43, 0.23, 4.76], [3.93, 9.51, 1.46], [2.48, 1.39, 1.98], [5.11, 6.7, 1.5], [4.41, 5.51, 4.16], [6.21, 2.91, 4.92], [11.29, 3.03, 5.18], [10.2, 11.16, 5.4], [4.4, 4.23, 7.08], [4.96, 0.72, 0.12], [6.82, 11.25, 5.93], [5.55, 8.69, 3.96], [3.04, 2.91, 4.61], [2.65, 7.81, 11.1], [1.38, 4.54, 2.98], [3.78, 7.38, 6.65], [6.69, 9.59, 1.11], [1.89, 5.44, 5.71], [2.67, 2.5, 10.39], [5.39, 0.42, 3.09], [10.49, 8.69, 3.11], [4.43, 5.17, 10.27], [4.95, 1.28, 8.68]], "H": [[5.03, 9.65, 10.19], [0.51, 0.69, 8.65], [7.68, 0.82, 1.49], [11.27, 6.62, 10.0], [6.55, 3.98, 8.81], [7.84, 9.62, 9.93], [9.82, 1.53, 9.25], [8.72, 2.28, 4.39], [7.53, 7.37, 2.35], [9.23, 4.48, 6.67], [7.39, 0.83, 9.96], [7.6, 2.94, 2.43], [11.11, 10.24, 9.98], [8.85, 3.4, 8.13], [5.13, 9.96, 7.78], [9.73, 1.28, 0.24], [6.38, 2.92, 10.64], [7.63, 8.68, 5.84], [4.48, 7.76, 7.4], [6.56, 4.78, 2.59], [7.01, 5.48, 11.29], [10.08, 8.63, 9.07], [8.29, 7.38, 4.26], [11.33, 6.53, 1.44], [8.8, 10.85, 7.78], [0.22, 9.95, 1.48], [10.25, 8.74, 2.04], [8.28, 6.64, 6.35], [8.17, 9.28, 2.93], [9.32, 10.17, 0.41], [3.25, 10.21, 4.05], [1.48, 1.72, 7.45], [8.64, 7.9, 0.09], [8.82, 3.35, 10.49], [8.22, 4.62, 4.12], [9.79, 8.93, 6.72], [6.23, 6.75, 5.73], [10.4, 4.92, 0.51], [6.02, 7.43, 10.33], [8.73, 1.67, 6.75], [6.68, 2.98, 5.92], [10.56, 3.18, 5.98], [10.08, 3.94, 2.83], [5.94, 6.19, 8.25], [3.31, 9.94, 6.22], [9.27, 6.39, 2.31]], "Si": [[1.31, 5.9, 1.69], [2.59, 3.14, 2.78], [3.67, 0.91, 10.07], [3.43, 3.93, 0.05], [6.99, 11.08, 2.25], [2.39, 9.55, 0.36], [8.66, 0.21, 6.47], [5.4, 11.33, 7.28], [5.12, 5.08, 2.47], [4.97, 7.15, 5.06], [1.06, 8.51, 3.2], [1.73, 3.52, 9.01], [2.56, 5.72, 3.97], [9.65, 3.0, 9.31], [10.9, 1.7, 1.05], [3.52, 7.66, 1.38], [9.88, 10.51, 3.61], [0.53, 6.71, 5.71], [5.71, 6.21, 11.13], [3.98, 2.37, 7.43], [6.1, 1.53, 10.21], [4.64, 3.94, 5.19], [11.07, 4.36, 3.86], [10.74, 8.44, 7.76], [3.06, 5.67, 7.11], [8.17, 9.31, 0.01], [1.68, 1.27, 0.19], [2.9, 1.17, 5.14], [0.16, 4.05, 0.02], [5.77, 1.09, 4.86], [11.15, 1.26, 4.59], [9.55, 5.87, 6.3], [9.57, 7.12, 3.57], [7.71, 3.26, 3.87], [6.24, 8.05, 2.22], [5.16, 10.16, 0.25], [0.25, 5.72, 8.84], [4.42, 1.5, 1.76], [2.7, 6.17, 10.3], [1.66, 3.55, 5.77], [1.33, 0.15, 2.78], [2.45, 8.77, 6.49], [0.94, 10.7, 9.17], [5.37, 4.86, 8.59], [0.49, 10.21, 5.82], [4.42, 10.05, 3.17], [6.98, 9.63, 4.91]]}}, "density": {"method": "It's an input.", "g_per_cm3": 2.08}, "pressure": {"method": "The static pressure at that density, in r²SCAN+rVV10 by our DFT code.", "known_error": "It was within 1.5 GPa of VASP's in 19 films. It depends on the quench, and isn't a prediction of a deposited film's stress.", "gpa": -2.6}, "thermal_conductivity": {"method": "Calculated by the harmonic theory of Allen and Feldman, in r²SCAN+rVV10 without spin, by our plane-wave PAW DFT code. That relaxed the cell's atoms again at its volume, to 0.003 eV/Å, and found its force constants by perturbation theory, at 500 eV and the k-point (¼, ¼, ¼). They were interpolated to 4×4×4 wavevectors, with the long-ranged forces of the Born charges. A mode's diffusivity sums its couplings to the others by the heat flux, and we gave that sum's delta function a Gaussian's standard deviation of 1.7 meV, which is four spacings of the lower half of the modes. The modes have Bose–Einstein statistics, and the structure is frozen at every temperature. Anharmonicity, the long free paths of sound waves, any electrons' heat and a film's interfaces are left out.", "known_error": "It failed its check, and can read far too low. For 17 films of silicon nitride, silicon and carbon at room temperature, it gave a median 0.7 of the measured value, and 0.4 to 1.0 for eight in ten. It told them apart no better than one constant does. Hydrogenated silicon came out at a third of the measured value, and a bulk diamond-like carbon at under a tenth. Three carbon films read 0.8 to 1.5 at room temperature, and 0.4 to 0.9 at 100 K.", "cautions": ["Some of these results are doubtful; see the notes after them."], "at_300_k_w_per_m_k": 0.764, "along_x_y_and_z_at_300_k_w_per_m_k": [0.47, 0.985, 0.838], "by_temperature_w_per_m_k": {"100 K": 0.326, "150 K": 0.485, "200 K": 0.604, "250 K": 0.695, "300 K": 0.764, "400 K": 0.858, "500 K": 0.915, "600 K": 0.95}, "notes_on_the_results": {"cautions": ["In this cell, halving or doubling the Gaussian changes the value at 100 K by 15%."]}}, "dielectric_response": {"method": "Perturbation theory in r²SCAN+rVV10 by our DFT code, on a shifted 2×2×2 mesh, with the ions' part from the harmonic modes at Γ. One soft mode can dominate that part in a cell.", "known_error": "These weren't checked against measurements, and defect levels in a quenched cell's gap can inflate them. In 16 cells the electronic constant was a median 7% above that of a method in VASP, and the static one 11%.", "electronic_dielectric_constant": 5.01, "static_dielectric_constant": 7.3, "mean_born_charges_e": {"C": -2.28, "H": -0.41, "Si": 2.24}}, "run_times": ["r²SCAN+rVV10 relaxation, perturbation theory with a field and Allen–Feldman sums in our DFT code (131 atoms): 847 s on 16 vCPUs (AMD EPYC)."]}